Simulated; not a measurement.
{"formula": "RbPbIrBr6", "space_group": "P-31c", "property": "electric field gradients and quadrupole couplings", "method": {"name": "r²SCAN+rVV10", "program": "dft", "known_error": "These runs use's own PAW data, which differ from the ground state's."}, "notes": ["The gradients are for atoms at rest. Vzz is the tensor's principal value of largest size. A coupling is the size of eQVzz/h, for the isotope's tabulated quadrupole moment Q (Stone, IAEA, INDC(NDS)-0833, 2021).", "Spin–orbit coupling is left out, which can move the gradients at and beside Pb and Ir. In our tests it moved some heavy elements' by next to nothing, and Bi's in Bi₂Se₃ by over half.", "We haven't compared a gradient at Pb with measurement, so the known error doesn't cover it.", "The remaining notes are on the crystal's structure and ground state.", "Without spin–orbit coupling, the gap in r²SCAN+rVV10 of a compound of Pb, Bi or Po can be far wider than the real one, as it is in PbTe and Bi₂Te₃.", "With spin–orbit coupling a gap in r²SCAN+rVV10 is usually too narrow, so it needn't be nearer the real one than the gap without."], "structure": {"cell": {"a": 7.361, "c": 13.434}, "sites": [["Rb", "2b", 0, 0, 0], ["Pb", "2c", "1/3", "2/3", 0.25], ["Ir", "2d", "2/3", "1/3", 0.25], ["Br", "12i", 0.0547, 0.3984, 0.6397]], "relaxed_in": "r²SCAN+rVV10", "starting_structure": "a calculated one from the Alexandria database"}, "values": {"sites": {"Rb": {"Vzz_1e21_V_per_m2": -0.93, "asymmetry": 0.0, "isotope": "87Rb", "quadrupole_coupling_size_MHz": 3.01, "highest_NQR_line_MHz": 1.51}, "Pb": {"Vzz_1e21_V_per_m2": 15.0, "asymmetry": 0.0}, "Ir": {"Vzz_1e21_V_per_m2": 1.74, "asymmetry": 0.0, "Vzz_axis": "along c", "isotope": "191Ir", "quadrupole_coupling_size_MHz": 34.2, "highest_NQR_line_MHz": 17.1}, "Br": {"Vzz_1e21_V_per_m2": 36.3, "asymmetry": 0.52, "isotope": "79Br", "quadrupole_coupling_size_MHz": 271, "highest_NQR_line_MHz": 141}}}, "ground_state": {"method": "r²SCAN+rVV10", "program": "dft", "energy_above_hull_meV_per_atom": 88, "magnetic_order": "none"}, "notes_on_the_results": {"notes": ["By Löwdin's projections in the DFT code, Ir's d orbitals hold 7.78 electrons, and dxy + dx²−y² − (dxz + dyz)/2 − dz² is +0.04, with z along the axis of Vzz. These counts move charge from anions to cations, so they compare only between sites with like neighbours, and to about 0.03 electron. A positive imbalance makes Vzz more positive, but uneven p orbitals, which aren't counted, often outweigh it.", "The gradient at Ir is less sure than the known error says."]}, "run_times": {"this_property": ["r²SCAN+rVV10 single point with electric field gradients (18 atoms, 75 k-points): 14 s on 4 vCPUs (Intel Xeon).", "r²SCAN+rVV10 single point (18 atoms, 75 k-points): 19 s on 16 vCPUs (Intel Xeon).", "Together these used 6.0 vCPU-minutes."]}}